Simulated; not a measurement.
{"material": "amorphous Nb₀.₉Zr₀.₁O₂.₄₅ on monolayer WSe₂", "family": "amorphous insulators on monolayer channels", "design": {"channel": "WSe2", "host": "Nb", "guest": "Zr", "share": 0.1, "nitrogen": 0}, "what": "one periodic stack of amorphous Nb₀.₉Zr₀.₁O₂.₄₅ and monolayer WSe₂, with two interfaces", "formula": "Nb30W12Zr3H8O85Se24", "method": "A stack is periodic, with one perfect trigonal prismatic sheet of 12 formula units between the two faces of a film of the insulator. The film was melted and quenched alone by the learned potential PET-MAD, with every mass set to 25 u, and four hydrogens on each face, which extra anions balance (two H₂O in an oxide). Restraints kept it within 21 Å, the anions apart, and each hydrogen on an anion near its face. That potential, with D3's dispersion, laid the sheet on the film and set the stack's height. Then r²SCAN+rVV10 relaxed its atoms for up to about eight steps at Γ, and r²SCAN at one other k-point lined up the sheet and the film's middle by the potentials at their atoms. The insulator's edges are medians over 6 cells of the glass alone, which PET-MAD quenched and r²SCAN relaxed. They are from PBE0 with 1/ε∞ of exact exchange, in one snapshot of PET-MAD's zero-point and 300 K vibrations. The sheet is cut from the 2H crystal, as r²SCAN+rVV10 relaxes that. Its edges are the free sheet's in HSE06, each moved as spin–orbit coupling moves r²SCAN's. The code is our DFT code, but for the crystal, the spin–orbit shifts and the glass's ε∞, which are VASP's.", "check_against_measurements": {"summary": "This method failed its check, against 20 barriers for holes by photoemission on MoS₂ and WS₂ of one or more layers. A change of insulator was 1.31 eV off (root mean square), where 0.5 was allowed and predicting no change gives 1.28. The values were 1.0 eV off, and the worst, one each of TiO₂ and ZnO, 2.5 eV. Three changes of channel on silica were 0.95 eV off, against 0.57. Six conduction edges by internal photoemission were from 0.4 eV too low to 1.4 eV too high. These figures are from before hydrogen was tethered to the anions in the melt. The channel's gap, which the barrier for electrons subtracts, is unchecked, as are the density, the permittivity and the bonds.", "properties": {}}, "caveats": ["The barriers rest on the dipoles of the film's faces, which the potential and the assumed amount of hydrogen set, and the standard errors leave that out. The potential feels no long-range field, and nothing keeps a film unpolarised. So a stack's barriers are for the film's middle, between faces whose own can differ by 2 eV. An insulator that is grown on a sheet may meet it quite differently, and its screening of the sheet's gap isn't included.", "A stack has a gap if r²SCAN gives it over 0.3 eV at its one k-point. The others are averaged in, and the mean is unsound if they are the majority.", "By our own rule, a cell is partly crystallised if its cations' strongest Bragg peak is over half a perfect crystal's. Glassy ones have 0.15 to 0.4 of it, and some lie between.", "The hybrid's gaps of these glasses can miss those of real films by about 2 eV either way. Silica's is 9.9 eV against a measured 8.9 (Afanas'ev and Stesmans, 2000).", "The quick quench leaves defects in some films, such as molecules of water, or silicon with under four anions."], "this_stack": {"electron_barrier_ev": -0.038, "hole_barrier_ev": 3.659, "r2scan_gap_at_one_k_point_ev": 1.275}, "mean_of_all_stacks": {"electron_barrier_ev": -0.412, "hole_barrier_ev": 4.029, "percent_with_a_gap": 100.0}, "partly_crystallised": false, "strongest_bragg_peak_of_the_cations": 0.241, "closest_pair_across_without_hydrogen": {"atoms": "Se–O", "angstrom": 3.11}, "hydrogens_on_no_anion": 0, "oxygens_with_two_or_more_hydrogens": 1, "quench_ps": 14.7, "structure_from_learned_potential": {"lattice_angstrom": [[11.424, 0.0, 0.0], [-5.712, 9.894, 0.0], [0.0, 0.0, 26.482]], "sites_fractional": [["W", 0.1787, 0.6832, 0.0652], ["Se", 0.8459, 0.3504, 0.0022], ["Se", 0.8459, 0.3501, 0.1282], ["W", 0.3455, 0.0168, 0.065], ["Se", 0.0123, 0.6831, 0.0023], ["Se", 0.0125, 0.6842, 0.1279], ["W", 0.1791, 0.1844, 0.0648], ["Se", 0.8456, 0.8496, 0.0021], ["Se", 0.8468, 0.8509, 0.128], ["W", 0.3456, 0.5171, 0.0652], ["Se", 0.0131, 0.1843, 0.0017], ["Se", 0.0127, 0.1839, 0.1277], ["W", 0.5116, 0.8491, 0.0649], ["Se", 0.1796, 0.5173, 0.0022], ["Se", 0.1787, 0.5169, 0.1281], ["W", 0.5124, 0.3523, 0.0658], ["Se", 0.1793, 0.0171, 0.002], ["Se", 0.1796, 0.0179, 0.127], ["W", 0.6793, 0.6838, 0.0655], ["Se", 0.3463, 0.3513, 0.0022], ["Se", 0.3445, 0.3503, 0.1281], ["W", 0.8474, 0.0172, 0.0647], ["Se", 0.5129, 0.6834, 0.0027], ["Se", 0.5122, 0.6838, 0.1281], ["W", 0.6803, 0.185, 0.0653], ["Se", 0.3455, 0.85, 0.0023], ["Se", 0.3458, 0.8506, 0.1277], ["W", 0.8457, 0.5168, 0.0654], ["Se", 0.5127, 0.1862, 0.0038], ["Se", 0.5123, 0.1838, 0.1278], ["W", 0.0122, 0.8502, 0.0649], ["Se", 0.6793, 0.5173, 0.0026], ["Se", 0.6796, 0.5178, 0.1285], ["W", 0.0126, 0.3506, 0.065], ["Se", 0.6792, 0.0172, 0.0026], ["Se", 0.6798, 0.0161, 0.1265], ["Nb", 0.6211, 0.551, 0.7343], ["Nb", 0.113, 0.4749, 0.8009], ["O", 0.6943, 0.8139, 0.8353], ["O", 0.2655, 0.177, 0.3028], ["Nb", 0.3581, 0.2899, 0.5557], ["O", 0.5463, 0.5677, 0.7932], ["O", 0.2273, 0.2086, 0.7358], ["O", 0.984, 0.9909, 0.327], ["Nb", 0.0791, 0.8828, 0.6665], ["O", 0.6431, 0.241, 0.6139], ["O", 0.5604, 0.3613, 0.5347], ["O", 0.4326, 0.3005, 0.6276], ["O", 0.2307, 0.2771, 0.8688], ["O", 0.4714, 0.1336, 0.7012], ["O", 0.7353, 0.0097, 0.4037], ["O", 0.4379, 0.6177, 0.889], ["O", 0.8761, 0.7792, 0.5091], ["Nb", 0.2043, 0.9457, 0.4203], ["Nb", 0.8347, 0.6879, 0.4366], ["O", 0.3676, 0.3476, 0.4886], ["O", 0.5011, 0.7787, 0.6007], ["O", 0.8945, 0.7195, 0.6516], ["O", 0.066, 0.9116, 0.2383], ["O", 0.3987, 0.1295, 0.5551], ["O", 0.239, 0.7853, 0.4377], ["Nb", 0.6299, 0.8208, 0.4301], ["O", 0.804, 0.8267, 0.4074], ["O", 0.6151, 0.6136, 0.4515], ["O", 0.6005, 0.04, 0.549], ["O", 0.698, 0.4951, 0.6651], ["O", 0.5379, 0.2533, 0.299], ["O", 0.8576, 0.1491, 0.7212], ["O", 0.5317, 0.5035, 0.2902], ["Nb", 0.6177, 0.213, 0.5396], ["Nb", 0.5087, 0.8507, 0.5345], ["O", 0.7547, 0.3412, 0.7081], ["Nb", 0.1564, 0.417, 0.3661], ["O", 0.5259, 0.9235, 0.4567], ["O", 0.2554, 0.9643, 0.6398], ["O", 0.0144, 0.7815, 0.4303], ["O", 0.8757, 0.9253, 0.5785], ["Nb", 0.0069, 0.9834, 0.5278], ["O", 0.9992, 0.4683, 0.3659], ["O", 0.1621, 0.9519, 0.5005], ["Nb", 0.8217, 0.7264, 0.5829], ["O", 0.0553, 0.8641, 0.5887], ["O", 0.8277, 0.5727, 0.3804], ["O", 0.6227, 0.0894, 0.2354], ["O", 0.4733, 0.842, 0.8237], ["O", 0.3581, 0.6795, 0.5073], ["Nb", 0.4985, 0.0819, 0.2847], ["O", 0.3654, 0.4544, 0.5797], ["Nb", 0.0437, 0.1704, 0.7232], ["O", 0.9517, 0.5139, 0.6281], ["Nb", 0.4792, 0.68, 0.8287], ["Nb", 0.887, 0.5506, 0.6941], ["O", 0.3022, 0.5784, 0.7933], ["Zr", 0.9445, 0.0476, 0.3959], ["O", 0.0221, 0.4849, 0.7112], ["O", 0.6393, 0.65, 0.5929], ["Nb", 0.9475, 0.4978, 0.5505], ["O", 0.749, 0.768, 0.7354], ["O", 0.5337, 0.0177, 0.3453], ["O", 0.1187, 0.4366, 0.8688], ["O", 0.4996, 0.723, 0.3903], ["O", 0.636, 0.8169, 0.506], ["Zr", 0.4354, 0.3442, 0.3319], ["O", 0.5154, 0.5883, 0.6853], ["O", 0.207, 0.5141, 0.4271], ["Nb", 0.7852, 0.2382, 0.7564], ["O", 0.0515, 0.7324, 0.7145], ["O", 0.4051, 0.1494, 0.8107], ["O", 0.0999, 0.3208, 0.7675], ["Nb", 0.1983, 0.6378, 0.4732], ["Nb", 0.4554, 0.6045, 0.6222], ["O", 0.9009, 0.3529, 0.8033], ["Nb", 0.5826, 0.0758, 0.414], ["O", 0.2745, 0.571, 0.6478], ["O", 0.2556, 0.889, 0.8319], ["Nb", 0.2526, 0.9542, 0.5651], ["O", 0.1706, 0.8928, 0.3495], ["O", 0.0292, 0.0078, 0.6831], ["O", 0.8031, 0.3216, 0.5312], ["O", 0.0171, 0.2381, 0.3765], ["O", 0.3252, 0.9879, 0.2655], ["Nb", 0.8339, 0.8567, 0.7922], ["O", 0.5211, 0.3562, 0.4007], ["O", 0.7396, 0.2565, 0.3982], ["Nb", 0.5725, 0.3009, 0.6621], ["Nb", 0.8657, 0.4402, 0.4086], ["O", 0.8354, 0.5748, 0.5631], ["O", 0.3022, 0.3922, 0.3619], ["Nb", 0.1388, 0.9958, 0.3023], ["O", 0.1343, 0.0597, 0.4109], ["O", 0.1052, 0.6576, 0.5328], ["O", 0.1732, 0.144, 0.5583], ["O", 0.5093, 0.3581, 0.7331], ["O", 0.057, 0.4199, 0.5766], ["O", 0.7948, 0.5692, 0.7518], ["O", 0.5779, 0.1832, 0.4708], ["O", 0.7533, 0.4971, 0.4665], ["O", 0.1866, 0.4999, 0.301], ["O", 0.2054, 0.9635, 0.7407], ["O", 0.9651, 0.8073, 0.8153], ["Nb", 0.0904, 0.4498, 0.6468], ["O", 0.9549, 0.0514, 0.4766], ["Nb", 0.5566, 0.4335, 0.4636], ["O", 0.0756, 0.2833, 0.6641], ["Zr", 0.4671, 0.0084, 0.8347], ["O", 0.9834, 0.4911, 0.4678], ["Nb", 0.1147, 0.8025, 0.7885], ["Nb", 0.3562, 0.155, 0.7462], ["O", 0.5315, 0.0607, 0.9028], ["O", 0.3393, 0.8655, 0.5529], ["O", 0.6293, 0.1156, 0.7893], ["O", 0.0839, 0.6289, 0.8012], ["O", 0.3905, 0.0484, 0.4129], ["O", 0.9525, 0.0391, 0.7808], ["H", 0.6249, 0.0382, 0.2069], ["H", 0.6206, 0.5437, 0.276], ["H", 0.1311, 0.5389, 0.2932], ["H", 0.1306, 0.9039, 0.2172], ["H", 0.1717, 0.3925, 0.8774], ["H", 0.5534, 0.1387, 0.9232], ["H", 0.1896, 0.2364, 0.837], ["H", 0.326, 0.3121, 0.8639]]}, "structure_after_r2scan": {"lattice_angstrom": [[11.424, 0.0, 0.0], [-5.712, 9.894, 0.0], [0.0, 0.0, 26.482]], "sites_fractional": [["W", 0.2198, 0.7347, 0.0628], ["Se", 0.8871, 0.4026, 0.9993], ["Se", 0.8872, 0.4023, 0.1258], ["W", 0.3862, 0.0679, 0.0627], ["Se", 0.0533, 0.7351, 0.9997], ["Se", 0.0533, 0.7355, 0.1256], ["W", 0.2206, 0.236, 0.0624], ["Se", 0.8872, 0.9021, 0.9991], ["Se", 0.8872, 0.9026, 0.1256], ["W", 0.3868, 0.569, 0.0624], ["Se", 0.0541, 0.236, 0.9991], ["Se", 0.0538, 0.2355, 0.1254], ["W", 0.5528, 0.9016, 0.0623], ["Se", 0.2201, 0.5689, 0.9992], ["Se", 0.2199, 0.5682, 0.1257], ["W", 0.5532, 0.4039, 0.063], ["Se", 0.2204, 0.0688, 0.9993], ["Se", 0.2204, 0.0693, 0.1255], ["W", 0.7206, 0.7364, 0.0625], ["Se", 0.387, 0.4029, 0.9993], ["Se", 0.3862, 0.4026, 0.1259], ["W", 0.888, 0.0687, 0.0622], ["Se", 0.5537, 0.7358, 0.9993], ["Se", 0.5534, 0.7356, 0.1256], ["W", 0.7212, 0.2365, 0.0626], ["Se", 0.3851, 0.9003, 0.9997], ["Se", 0.3865, 0.9017, 0.1258], ["W", 0.8863, 0.5684, 0.0627], ["Se", 0.5536, 0.2375, 0.0009], ["Se", 0.5533, 0.2359, 0.1257], ["W", 0.0534, 0.9024, 0.0625], ["Se", 0.7201, 0.5694, 0.9996], ["Se", 0.7203, 0.5699, 0.1259], ["W", 0.0534, 0.4022, 0.0624], ["Se", 0.7205, 0.0689, 0.9994], ["Se", 0.7211, 0.0686, 0.1245], ["Nb", 0.6083, 0.5343, 0.7353], ["Nb", 0.1031, 0.4582, 0.8033], ["O", 0.6824, 0.7973, 0.8361], ["O", 0.2522, 0.1666, 0.3019], ["Nb", 0.3472, 0.2749, 0.5563], ["O", 0.5347, 0.5536, 0.7936], ["O", 0.2188, 0.1957, 0.7353], ["O", 0.9737, 0.978, 0.3276], ["Nb", 0.0698, 0.8667, 0.6672], ["O", 0.6366, 0.2341, 0.6127], ["O", 0.5454, 0.3441, 0.5339], ["O", 0.4226, 0.2879, 0.6277], ["O", 0.2463, 0.2834, 0.8757], ["O", 0.46, 0.1183, 0.6998], ["O", 0.7242, 0.9933, 0.4043], ["O", 0.4253, 0.5953, 0.8905], ["O", 0.8627, 0.7607, 0.51], ["Nb", 0.1929, 0.9317, 0.419], ["Nb", 0.8233, 0.6737, 0.4392], ["O", 0.354, 0.3346, 0.4892], ["O", 0.4862, 0.7608, 0.6016], ["O", 0.8839, 0.7048, 0.6529], ["O", 0.0547, 0.9052, 0.2366], ["O", 0.3847, 0.1122, 0.5561], ["O", 0.2267, 0.772, 0.4395], ["Nb", 0.6168, 0.8022, 0.4308], ["O", 0.792, 0.8109, 0.4081], ["O", 0.6011, 0.6016, 0.4508], ["O", 0.5876, 0.0241, 0.5507], ["O", 0.6864, 0.4827, 0.6657], ["O", 0.5222, 0.229, 0.3047], ["O", 0.8469, 0.1348, 0.7236], ["O", 0.5143, 0.4802, 0.2862], ["Nb", 0.603, 0.1959, 0.5384], ["Nb", 0.4997, 0.8354, 0.5349], ["O", 0.7421, 0.3254, 0.7077], ["Nb", 0.1465, 0.3997, 0.3683], ["O", 0.5165, 0.9065, 0.4576], ["O", 0.2443, 0.9387, 0.6391], ["O", 0.0017, 0.7671, 0.4301], ["O", 0.8607, 0.9056, 0.5799], ["Nb", 0.9953, 0.9683, 0.5299], ["O", 0.9842, 0.4471, 0.368], ["O", 0.1467, 0.9351, 0.5011], ["Nb", 0.8079, 0.7082, 0.5841], ["O", 0.0423, 0.8483, 0.5891], ["O", 0.8155, 0.5551, 0.3824], ["O", 0.6063, 0.0725, 0.2363], ["O", 0.4605, 0.8272, 0.8305], ["O", 0.3508, 0.663, 0.5072], ["Nb", 0.4827, 0.0606, 0.2856], ["O", 0.3523, 0.439, 0.5801], ["Nb", 0.0333, 0.155, 0.7247], ["O", 0.9395, 0.4985, 0.6292], ["Nb", 0.4681, 0.6658, 0.8315], ["Nb", 0.8739, 0.5345, 0.6946], ["O", 0.2918, 0.5626, 0.7953], ["Zr", 0.9327, 0.0299, 0.3963], ["O", 0.0077, 0.4661, 0.7123], ["O", 0.6254, 0.631, 0.5939], ["Nb", 0.9336, 0.4781, 0.5504], ["O", 0.7408, 0.7514, 0.7366], ["O", 0.5197, 0.9918, 0.3454], ["O", 0.1083, 0.4173, 0.8703], ["O", 0.4886, 0.7115, 0.3891], ["O", 0.627, 0.8008, 0.5076], ["Zr", 0.4235, 0.3294, 0.3304], ["O", 0.5032, 0.5733, 0.6864], ["O", 0.1922, 0.5007, 0.4285], ["Nb", 0.7721, 0.2228, 0.7572], ["O", 0.041, 0.7146, 0.7149], ["O", 0.3912, 0.1325, 0.8098], ["O", 0.0905, 0.3052, 0.7685], ["Nb", 0.1893, 0.6257, 0.475], ["Nb", 0.4414, 0.5876, 0.6233], ["O", 0.8894, 0.3358, 0.8037], ["Nb", 0.572, 0.0568, 0.4125], ["O", 0.2594, 0.5522, 0.6484], ["O", 0.2449, 0.8749, 0.8311], ["Nb", 0.2389, 0.9346, 0.5642], ["O", 0.1556, 0.8796, 0.349], ["O", 0.0233, 0.9942, 0.6828], ["O", 0.7883, 0.3051, 0.5279], ["O", 0.0073, 0.2227, 0.3802], ["O", 0.3088, 0.9752, 0.2672], ["Nb", 0.8232, 0.8391, 0.7937], ["O", 0.5074, 0.342, 0.4009], ["O", 0.7229, 0.2384, 0.3988], ["Nb", 0.5628, 0.2865, 0.662], ["Nb", 0.8524, 0.4238, 0.4099], ["O", 0.8245, 0.5583, 0.5646], ["O", 0.2931, 0.3768, 0.3656], ["Nb", 0.1276, 0.9843, 0.3004], ["O", 0.1255, 0.0477, 0.412], ["O", 0.0948, 0.6394, 0.5355], ["O", 0.1617, 0.1296, 0.5589], ["O", 0.4982, 0.3421, 0.7333], ["O", 0.0359, 0.3966, 0.5779], ["O", 0.7833, 0.5511, 0.753], ["O", 0.5601, 0.1589, 0.4711], ["O", 0.7366, 0.4828, 0.4681], ["O", 0.1673, 0.4698, 0.3013], ["O", 0.1938, 0.9457, 0.7399], ["O", 0.9541, 0.7893, 0.8163], ["Nb", 0.075, 0.4316, 0.6485], ["O", 0.9411, 0.0306, 0.4778], ["Nb", 0.5406, 0.4201, 0.4632], ["O", 0.0593, 0.2646, 0.6649], ["Zr", 0.4573, 0.9974, 0.8372], ["O", 0.9713, 0.4807, 0.4694], ["Nb", 0.1031, 0.7848, 0.789], ["Nb", 0.3436, 0.1371, 0.7455], ["O", 0.5238, 0.0671, 0.9031], ["O", 0.3279, 0.8505, 0.5477], ["O", 0.6151, 0.0992, 0.7893], ["O", 0.0732, 0.6116, 0.802], ["O", 0.379, 0.0326, 0.4115], ["O", 0.9416, 0.0209, 0.7799], ["H", 0.6122, 0.0449, 0.2023], ["H", 0.5712, 0.5716, 0.2755], ["H", 0.1087, 0.5041, 0.2916], ["H", 0.1145, 0.893, 0.2141], ["H", 0.1663, 0.3791, 0.8808], ["H", 0.5523, 0.147, 0.9233], ["H", 0.2318, 0.2498, 0.8416], ["H", 0.343, 0.3402, 0.8788]]}, "definitions": "The barrier for holes is the channel's valence edge less the insulator's, and that for electrons is the insulator's conduction edge less the channel's. By our own rule, the glass's valence edge passes over one filled level for every 20 anions, which in oxides usually puts it 0.2 to 0.7 eV under the highest, and with nitrogen can put it further. Its conduction edge passes over up to as many empty levels that are spread over fewer than ten atoms.", "run_times": ["r²SCAN and HSE06 on the channel in our DFT code, 2 runs (3 to 12 atoms): 24 to 45 s each on 16 vCPUs (AMD EPYC, Intel Xeon).", "melt, quench and vibrations of the glass with PET-MAD, 6 runs (100 atoms): 1,898 to 2,114 s each on 4 vCPUs (AMD EPYC).", "r²SCAN relaxation of the glass in our DFT code, 6 runs (100 atoms): 199 to 458 s each on 16 vCPUs (AMD EPYC).", "levels of the glass in our DFT code, once with HSE06 and twice with dielectric-dependent PBE0, 6 runs (100 atoms): 321 to 491 s each on 16 vCPUs (AMD EPYC, Intel Xeon).", "melt and quench of the film with PET-MAD, 16 runs (126 atoms): 1,323 to 2,198 s each on 4 vCPUs (AMD EPYC, Intel Xeon).", "relaxation of the sheet on the film with PET-MAD and D3, 16 runs (162 atoms): 362 to 617 s each on 4 vCPUs (AMD EPYC).", "r²SCAN+rVV10 relaxation of the stack in our DFT code, 16 runs (162 atoms): 83 to 494 s each on 16 vCPUs (AMD EPYC, Intel Xeon)."]}